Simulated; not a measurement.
{"formula": "Sr6Sb3O2", "space_group": "I4/mmm", "property": "magnetic ground state among collinear orders", "method": {"name": "r²SCAN+rVV10", "program": "dft", "known_error": "On metals with no moment on V to Ni or in an f shell in our tests, it told rightly whether a magnet has a net moment or is an antiferromagnet in 4 of 7, gave moments to 7 of 18 that have no magnetic order, and made weak magnets' moments several times too large. Its competing phases and elements may have used any of our builds. Put on one zero, their energies agreed within 0.13 meV per atom in nine of ten, but about one magnetic run in fifty ended in another state."}, "notes": ["The values leave out spin–orbit coupling."], "structure": {"cell": {"a": 4.972, "c": 26.502}, "sites": [["Sr", "4e", 0, 0, 0.3056], ["Sr", "8g", 0, 0.5, 0.0851], ["Sb", "2a", 0, 0, 0], ["Sb", "4e", 0, 0, 0.1768], ["O", "4e", 0, 0, 0.3969]], "relaxed_in": "r²SCAN+rVV10", "starting_structure": "a calculated one from the Alexandria database"}, "values": {"magnetic_order": "none", "kind_of_order_is_decided_in_this_method": true, "net_moment_μB_per_formula_unit": 0.0}, "ground_state": {"method": "r²SCAN+rVV10", "program": "dft", "energy_above_hull_meV_per_atom": 72}, "notes_on_the_results": {"notes": ["No lower state came from starting with parallel or opposed spins. The first, coarse run had moments, which died in the relaxation."]}}